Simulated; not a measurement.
{"reaction": "Li(NEtMe) → Li + NEtMe", "what": "Loss of NEtMe from (ethylmethylamido)lithium as a radical, in the gas", "ligands": {"NEtMe": "ethylmethylamido"}, "about": "Each species is calculated as one uncharged molecule in vacuum, in its lowest form found, whatever its form in a real solid, liquid or vapour. Molecules are chosen to fill series, and some have never been made.", "series": ["Loss of NEtMe from M(NEtMe) as a radical, in the gas", "Loss of X from LiX as a radical, in the gas"], "method": {"program": "The DFT code, in Gaussian basis sets, with all electrons and scalar relativity (X2C).", "structures": "Shapes, conformers and spins were searched with the learned potential OrbMol-v2. The lowest few of each spin were then relaxed in PBE0-D3(BJ), which also gave the harmonic vibrations. That used x2c-TZVPPall on C and H, and the energies' basis on other atoms.", "energies": "Single points on those structures, each with a search for lower electronic states, in x2c-TZVPPall (quadruple zeta from K on) with added diffuse functions, and with no counterpoise correction. Open shells are unrestricted, and so is a singlet where that lowers it. Each species has the spin that is lowest in ωB97M-V, which is the main method. ωB97M(2) is a double hybrid.", "CCSD(T)": "On restricted Hartree–Fock orbitals, in x2c-TZVPPall, plus MP2's change on going to x2c-QZVPPall with added diffuse functions. Hf to Hg instead have cc-pwCVTZ-PP and cc-pwCVQZ-PP, with core potentials. The valence is correlated, with any shells just under it, and the rest is frozen. It isn't extrapolated to a complete basis.", "thermal_terms": "An ideal gas at 1 bar, of rigid rotors with PBE0-D3(BJ)'s unscaled harmonic vibrations. The entropy of modes under about 100 cm⁻¹ is damped by Grimme's formula. Only one conformer counts, so entropies and free energies of floppy molecules are rough. All the methods share these terms, and the spin–orbit shift.", "charges_and_bond_orders": "Intrinsic charges and spin populations come from the DFT code's own form of intrinsic atomic orbitals, and bond orders are Wiberg–Mayer indices in similar orbitals.", "spin_orbit_coupling": "Only degenerate radicals' first-order lowering is counted, from their PBE0 orbitals, or for a free atom from the DFT code's built-in PBE atom."}, "check_against_measurements": "This reaction counts as unchecked, as the check had too few cases like it. On 36 measured main-group bond enthalpies (nearly all to H, halogens or alkyls, and none of them to Ga or In), ωB97M-V is off by a mean of 10 kJ/mol (3.1%), and passes the marks that were set beforehand.", "check_of_the_search": "Of 139 random reactions that were searched again, with 2.5 times the effort and other random starts, 0 of 263 species and 2 of 32 saddles came out over 4 kJ/mol lower. The largest fall in a barrier was 41 kJ/mol (13%). The reaction enthalpies moved by a mean of 0.1 kJ/mol (0.04%). That leaves out 1 whose repeat hadn't ended.", "products_less_reactants": {"enthalpy_at_298_K_kJ_per_mol": {"ωB97M-V": 247.9, "PBE0-D3(BJ)": 225.0, "r²SCAN-D4": 221.2, "ωB97M(2)": 242.9, "CCSD(T)": 250.2}, "agreement": "The 5 values agree on its sign. They span 29 kJ/mol, or 12% of ωB97M-V's.", "its_parts_kJ_per_mol": {"ωB97M-V electronic energy": 250.9, "spin–orbit shift": 0.0, "PBE0-D3(BJ) zero-point energy": -6.9, "heating to 298 K": 3.8}, "PBE0-D3(BJ)_entropy_at_298_K_J_per_mol_K": 125, "ωB97M-V_Gibbs_energy_at_1_bar_kJ_per_mol": {"298 K": 211, "500 K": 185, "700 K": 161}, "D3(BJ)_dispersion's_part_of_PBE0's_value_kJ_per_mol": 5.4}, "the_broken_bond_in_PBE0-D3(BJ)": {"ligand": "NEtMe", "distances_Å": {"Li–N": 1.744}, "bond_order": 0.28, "relaxed_force_constant_N_per_m": 179, "ligand's_intrinsic_charge_e": -0.88, "ligand's_Bader_charge_e": -0.9, "electronic_energy_to_part_the_unrelaxed_fragments_kJ_per_mol": 230, "their_relaxation_afterwards_kJ_per_mol": {"the rest": 0, "the ligand": -5}}, "ceilings_on_the_rate": {"method": "A rough ceiling, as no path was searched: the equilibrium constant, times the rate at which the two products would rejoin if every collision of hard spheres 5 Å across did so, and at most kT/h. A barrier to rejoining, a change of spin or the need to line up makes the real rate lower, perhaps by powers of ten. It's the forward rate alone, in the high-pressure limit, so a small molecule at a reactor's pressure can be far slower, and a surface far faster. The rates aren't checked against measurements, and an error of 10 kJ/mol changes one 8-fold at 300 °C. The methods share their entropies, whose error can be tenfold too, and isn't in the spread.", "200 °C": {"log10_of_the_rate_per_s": {"ωB97M-V": -10.7, "PBE0-D3(BJ)": -8.1, "r²SCAN-D4": -7.7, "ωB97M(2)": -10.1, "CCSD(T)": -10.9}, "spread_across_methods_in_powers_of_ten": 3.2, "in_ωB97M-V": {"set_by": "the products' parting", "ΔH_kJ_per_mol": 248, "log10_of_the_prefactor_of_exp(−ΔH/RT)_per_s": 16.8}}, "300 °C": {"log10_of_the_rate_per_s": {"ωB97M-V": -5.9, "PBE0-D3(BJ)": -3.9, "r²SCAN-D4": -3.5, "ωB97M(2)": -5.5, "CCSD(T)": -6.1}, "spread_across_methods_in_powers_of_ten": 2.6, "in_ωB97M-V": {"set_by": "the products' parting", "ΔH_kJ_per_mol": 249, "log10_of_the_prefactor_of_exp(−ΔH/RT)_per_s": 16.7}}, "400 °C": {"log10_of_the_rate_per_s": {"ωB97M-V": -2.6, "PBE0-D3(BJ)": -0.8, "r²SCAN-D4": -0.6, "ωB97M(2)": -2.2, "CCSD(T)": -2.8}, "spread_across_methods_in_powers_of_ten": 2.2, "in_ωB97M-V": {"set_by": "the products' parting", "ΔH_kJ_per_mol": 249, "log10_of_the_prefactor_of_exp(−ΔH/RT)_per_s": 16.7}}}, "species": [{"species": "Li(NEtMe)", "name": "(ethylmethylamido)lithium", "formula": "C3H8LiN", "spin": "singlet", "starts_relaxed": {"by the learned potential": 24, "by DFT, until clearly higher": 1}, "in_PBE0-D3(BJ)": {"bonds_to_the_centre": [{"ligand": "NEtMe", "count": 1, "distances_Å": {"Li–N": 1.744}, "bond_order": 0.28, "relaxed_force_constant_N_per_m": 179, "ligand's_intrinsic_charge_e": -0.88}], "centre's_charge_e": {"intrinsic": 0.88, "Bader": 0.9}, "dipole_moment_D": 5.07, "highest_filled_level_eV": -4.19, "orbital_gap_eV": 3.19, "zero_point_energy_kJ_per_mol": 284.5, "entropy_at_298_K_J_per_mol_K": 328, "strongest_harmonic_infrared_bands_[cm⁻¹,km/mol]": [[101, 93], [1222, 72], [1232, 100], [2863, 257], [2892, 367]], "atoms_Å": "Li 0.000 0.000 0.000; C -1.781 -1.727 -0.639; C -1.594 -0.849 -1.866; N -0.612 0.161 -1.625; C -0.439 0.984 -2.780; H -0.841 -2.232 -0.374; H -2.123 -1.130 0.219; H -2.525 -2.511 -0.789; H -2.582 -0.423 -2.138; H -1.325 -1.506 -2.719; H 0.311 1.760 -2.601; H -1.368 1.503 -3.088; H -0.106 0.418 -3.672"}}, {"species": "Li", "name": "lithium atom", "formula": "Li", "spin": "doublet", "⟨S²⟩_in_ωB97M-V": 0.75, "in_PBE0-D3(BJ)": {"centre's_intrinsic_spin_population": 1.0, "dipole_moment_D": 0.0, "highest_filled_level_eV": -3.81, "orbital_gap_eV": 3.04, "zero_point_energy_kJ_per_mol": 0.0, "entropy_at_298_K_J_per_mol_K": 139, "atoms_Å": "Li 0.000 0.000 0.000"}}, {"species": "NEtMe", "name": "ethylmethylaminyl radical", "formula": "C3H8N", "smiles": "CC[N]C", "spin": "doublet", "⟨S²⟩_in_ωB97M-V": 0.754}], "run_times": ["search over shapes, conformers and spins, with the learned potential OrbMol-v2, 2 runs (12 to 13 atoms): 22 to 28 s each on 4 vCPUs (AMD EPYC, Intel Xeon).", "PBE0-D3(BJ) relaxations and vibrations, in the DFT code, 3 runs (1 to 13 atoms): 8 to 97 s each on 4 vCPUs (AMD EPYC).", "single points in four functionals, with PBE0's charges and bond orders, in the DFT code, 3 runs (1 to 13 atoms): 13 to 127 s each on 4 vCPUs (AMD EPYC).", "CCSD(T) in a triple-zeta basis, and MP2 in a quadruple-zeta one, in the DFT code (13 atoms): 26 s on 16 vCPUs (AMD EPYC).", "CCSD(T) in a triple-zeta basis, and MP2 in a quadruple-zeta one, in the DFT code (1 atoms): 5 s on 4 vCPUs (AMD EPYC).", "CCSD(T) in a triple-zeta basis, and MP2 in a quadruple-zeta one, in the DFT code (12 atoms): 94 s on 8 vCPUs (AMD EPYC).", "PBE0-D3(BJ) single points of the two unrelaxed fragments, in the DFT code (1 atoms): 8 s on 4 vCPUs (AMD EPYC)."]}